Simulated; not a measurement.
{"formula": "Pb2MnPuO6", "space_group": "C2/m", "property": "electric field gradients and quadrupole couplings", "method": {"name": "r²SCAN+U (U = 1.7 eV on Mn and 1 eV on Pu)", "program": "dft", "known_error": "In our tests on 74 crystals, none a known magnet or with a U, 83 quadrupole couplings lay typically 10% from the measured ones, but small ones can be far off, and in four salts with nearly degenerate d orbitals Fe's Mössbauer splittings were mostly 1.6 to 3 times too large."}, "notes": ["The gradients are for atoms at rest. Vzz is the tensor's principal value of largest size. A coupling is the size of eQVzz/h, for the isotope's tabulated quadrupole moment Q (Stone, IAEA, INDC(NDS)-0833, 2021). A site's number counts its element's sites in the structure's order.", "Spin–orbit coupling is left out, which can move the gradients at and beside Pb and Pu. In our tests it moved some heavy elements' by next to nothing, and Bi's in Bi₂Se₃ by over half.", "We haven't compared a gradient at Pb with measurement, so the known error doesn't cover it.", "The remaining notes are on the crystal's structure and ground state.", "In our tests on oxides, the gap in r²SCAN with a U missed measured ones by 0.5 eV on average, and was about as often too wide as too narrow.", "r²SCAN+U can choose the wrong magnetic order, or give one to a crystal that really has none."], "caution": "The crystal's structure or ground state is in some doubt; see the notes after the results.", "values": {"sites": {"Pb": {"Vzz_1e21_V_per_m2": -7.92, "asymmetry": 0.45}, "Mn": {"Vzz_1e21_V_per_m2": 2.82, "asymmetry": 0.17, "Vzz_axis": "at 86° to its shortest bond (to O)", "isotope": "55Mn", "quadrupole_coupling_size_MHz": 22.5, "highest_NQR_line_MHz": 6.71}, "Pu": {"Vzz_1e21_V_per_m2": null}, "O1": {"Vzz_1e21_V_per_m2": 4.18, "asymmetry": 0.2, "isotope": "17O", "quadrupole_coupling_size_MHz": 2.59, "highest_NQR_line_MHz": 0.771}, "O2": {"Vzz_1e21_V_per_m2": 3.57, "asymmetry": 0.42, "isotope": "17O", "quadrupole_coupling_size_MHz": 2.21, "highest_NQR_line_MHz": 0.641}}}, "structure": {"cell": {"a": 9.898, "b": 5.718, "c": 6.05, "beta": 123.42}, "sites": [["Pb", "4i", 0.2624, 0, 0.8071], ["Mn", "2a", 0, 0, 0], ["Pu", "2d", 0, 0.5, 0.5], ["O", "4i", 0.2718, 0, 0.3415], ["O", "8j", 0.0553, 0.2367, 0.8331]], "relaxed_in": "r²SCAN+U (U = 1.7 eV on Mn and 1 eV on Pu)", "starting_structure": "a calculated one from the Alexandria database"}, "ground_state": {"method": "r²SCAN+U", "program": "dft", "energy_above_hull_meV_per_atom": 123, "magnetic_order": "antiferromagnetic"}, "notes_on_the_results": {"notes": ["In 10²¹ V/m², Vzz comes out as −51.7 (asymmetry 0.58) at Pu. That isn't given as a value, since the f shell may be partly filled, and this calculation can't be relied on for which of its orbitals are filled.", "By Löwdin's projections, Mn's d orbitals hold 5.02 electrons, and dxy + dx²−y² − (dxz + dyz)/2 − dz² is −0.32, with z along the axis of Vzz. These counts move charge from anions to cations, so they compare only between sites with like neighbours, and to about 0.03 electron. A positive imbalance makes Vzz more positive, but uneven p orbitals, which aren't counted, often outweigh it.", "The gradients are those of the magnetic state, whose order, uneven filling of the orbitals or slight distortion can give a site a gradient or an asymmetry that the structure's symmetry forbids. Where it makes a site's atoms differ, the largest is given. Vzz runs from +3.38 to +3.57 at O2. An NQR line leaves out the hyperfine field of that order, which would split it.", "The remaining notes are on the crystal's structure and ground state.", "The ground state's moments on plutonium are the spins alone, without the orbital moments that spin–orbit coupling brings. The real moments on plutonium, and their order, may be quite different, or they may vanish.", "The electrons with a U may settle in several states, and this is the lowest that a search found in this cell."]}, "run_times": {"this_property": ["r²SCAN+U single point with electric field gradients (20 atoms, 150 k-points, spin-polarised): 2.6 min on 16 vCPUs (Intel Xeon).", "r²SCAN+U single point (20 atoms, 150 k-points, spin-polarised): 3.3 min on 16 vCPUs (Intel Xeon).", "Together these used 95 vCPU-minutes."]}}